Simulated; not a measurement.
{"formula": "MnPt6Au", "space_group": "P4/mmm", "property": "orbital make-up of the electronic states", "method": {"name": "r²SCAN, with Löwdin's projections of the states", "program": "our DFT code", "known_error": "In our tests on 61 crystals, our DFT code and VASP agreed within 0.05 eV on a centre and 1 point on a share nine times in ten, but another choice of orbitals often changes a share by 10 to 60% of itself, and typically moves a centre by 0.1 eV, or by 0.3 for an early metal's d and 0.7 for a metal's p."}, "notes": ["Our DFT code projects the states on free atoms' orbitals, made orthogonal by Löwdin's method, and our own script averages over energy, so counts and shares are approximate.", "A shell's centre is the mean energy of the middle 80% of its filled states, over all its element's atoms, and its marks are the means around their 10% and 90% points. Its count includes its share of the bonds, so a formally empty shell has one too.", "Energies are from the Fermi level, and states are counted down to −12 eV. A shell may have gaps between its marks, so its centre is a mean and needn't be a level. Weight in a distant band can pull a mark far out, and the centre too.", "Densities of states are of both spins, and are converged to about 5%, except beside narrow peaks and in dips. Those at the Fermi level are averaged over about 0.1 eV, so beside a steep edge they take in its tail.", "The rest of the states lies in shells that aren't named, such as most elements' outer s, or in no orbital, as between the atoms. Most metals' empty p shells aren't projected on, so their neighbours' counts and shares take in part of that weight.", "These states are calculated without spin–orbit coupling, which would split Au 5d and Pt 5d.", "The remaining notes are on the crystal's structure and ground state.", "r²SCAN can give a metal moments that are too large, or that the real one lacks, and can choose the wrong order."], "structure": {"cell": {"a": 3.934, "c": 7.948}, "sites": [["Mn", "1a", 0, 0, 0], ["Pt", "1c", 0.5, 0.5, 0], ["Pt", "1d", 0.5, 0.5, 0.5], ["Pt", "4i", 0, 0.5, 0.2414], ["Au", "1b", 0, 0, 0.5]], "relaxed_in": "r²SCAN", "starting_structure": "a calculated one from the Alexandria database"}, "values": {"filled_shells": {"Mn 3d": {"electrons_per_atom": 5.5, "centre_eV": -2.88, "lower_mark_eV": -5.2, "upper_mark_eV": -0.9}, "Pt 5d": {"electrons_per_atom": 9.0, "centre_eV": -3.27, "lower_mark_eV": -6.0, "upper_mark_eV": -0.8}, "Au 5d": {"electrons_per_atom": 9.7, "centre_eV": -4.43, "lower_mark_eV": -6.4, "upper_mark_eV": -1.4}}, "states_at_the_fermi_level_per_eV_per_atom": 0.82, "mean_states_per_eV_per_atom_in_ranges_from_the_fermi_level": {"−1.5 to 0 eV": 1.22, "−0.3 to 0 eV": 0.82, "0 to 0.3 eV": 0.76, "0 to 1.5 eV": 0.42}, "shares_at_the_fermi_level_percent": {"Pt 5d": 83, "Au 5d": 3, "Mn 3d": 3, "the rest": 11}, "states_at_the_fermi_level_per_eV_per_atom_of_its_element": {"Mn 3d": 0.18, "Pt 5d": 0.91, "Au 5d": 0.2}}, "ground_state": {"method": "r²SCAN", "program": "our DFT code", "energy_above_hull_meV_per_atom": 30, "magnetic_order": "antiferromagnetic"}, "notes_on_the_results": {"notes": ["Within 1.5 eV of the Fermi level the density of states, per eV and atom and averaged over about 0.1 eV, is highest (1.63) at −0.85 eV. Within 1.5 eV of the Fermi level it is lowest (0.14) at +1.45 eV."]}, "run_times": {"this_property": ["Our DFT code, r²SCAN single point with density of states (16 atoms, 243 k-points, 1,445-point k-mesh for the density of states, spin-polarised): 40 s on 16 vCPUs (AMD EPYC)."]}}